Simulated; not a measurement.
{"formula": "Ca3PdAu3", "space_group": "C2/m", "property": "Bader charges", "method": {"name": "r²SCAN, with Bader's analysis of the density", "program": "our DFT code", "known_error": "In our tests on over 100 crystals, our DFT code's and VASP's mean charges of an element differed by 0.01 e in the median, and by about 0.3 e at most, in perchlorates, where our DFT code's match a calculation with all the electrons."}, "notes": ["Sites are numbered by element in the order of the structure's list, and are given only where an element's atoms differ by 0.05 e or more.", "A Bader charge is not an oxidation state: in a salt it's usually smaller, and in an alloy it also counts how the atoms share the space.", "Our own script averages the atoms' charges, and gives any maximum of the density on a bond between two like atoms of a non-metal or metalloid to those atoms.", "Electrons between the atoms, as in an electride, count as an atom's unless the density has a maximum there.", "The values leave out spin–orbit coupling."], "values": {"mean_charges_e": {"Ca": 1.41, "Pd": -0.77, "Au": -1.16}, "charges_of_unlike_sites_e": {"Au1": -0.83, "Au2": -1.32, "Au3": -1.33}, "mean_basin_volumes_Å3": {"Ca": 14.3, "Pd": 24.5, "Au": 32.6}}, "structure": {"cell": {"a": 10.882, "b": 4.128, "c": 15.375, "beta": 106.76}, "sites": [["Ca", "4i", 0.0282, 0, 0.389], ["Ca", "4i", 0.1084, 0, 0.9228], ["Ca", "4i", 0.2394, 0, 0.2379], ["Pd", "4i", 0.2785, 0, 0.6252], ["Au", "4i", 0.3664, 0, 0.4606], ["Au", "4i", 0.3866, 0, 0.9231], ["Au", "4i", 0.4865, 0, 0.7727]], "relaxed_in": "r²SCAN", "starting_structure": "a calculated one from the Alexandria database"}, "ground_state": {"method": "r²SCAN", "program": "our DFT code", "energy_above_hull_meV_per_atom": 26, "magnetic_order": "none"}, "run_times": {"this_property": ["Our DFT code, r²SCAN single point with Bader charges (14 atoms, 288 k-points): 17 s on 16 vCPUs (AMD EPYC)."]}}